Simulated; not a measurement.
{"formula": "Mg5Au6Zn", "space_group": "Immm", "property": "optical response and colour of a metal", "method": {"name": "r²SCAN", "program": "dft", "known_error": "In our tests on 21 metals, its reflectance near 633 nm missed the measured one by 4 percentage points in the median, but by 19 to 28 in copper, TiN and AuAl₂, and in an earlier test by 38 in VN."}, "notes": ["The spectrum is that of independent particles, without local fields or spin–orbit coupling. The free electrons' damping isn't calculated, but taken as 0.1 eV. The transitions between bands are smeared by 0.1 eV, and their lifetimes, which would smooth peaks and dips, are left out.", "A reflectance is a flat surface's at normal incidence, and the colour is that of its mirror reflection in daylight. They and ε are means over polarisations. The film is free-standing and has that mean ε, and the sunlight is AM1.5G. The sphere is far smaller than the wavelength, and a value for a range is a mean over photon energy.", "r²SCAN puts the filled d bands of Au too high, so any transitions from them begin too low, in a true metal by some tenths of an eV.", "The lowest plasmon is taken as the first energy at which ε₁ rises through zero with an ε₂ under 2, or under 5 if that zero is sharp."], "structure": {"cell": {"a": 4.604, "b": 6.486, "c": 13.788}, "sites": [["Mg", "2a", 0, 0, 0], ["Mg", "4i", 0, 0, 0.3286], ["Mg", "4j", 0.5, 0, 0.166], ["Au", "4h", 0, 0.2409, 0.5], ["Au", "8l", 0, 0.2558, 0.1621], ["Zn", "2d", 0.5, 0, 0.5]], "relaxed_in": "r²SCAN", "starting_structure": "a calculated one from the Alexandria database"}, "values": {"unscreened_plasma_energy_of_free_electrons_eV": 7.91, "least_unscreened_plasma_energy_over_polarisations_eV": 7.5, "polarisation_of_plasmon_and_onset": "none, as they are those of the mean ε", "lowest_plasmon_eV": null, "interband_onset_eV": null, "reflectance_percent": {"450 nm": 87, "550 nm": 87, "633 nm": 85, "650 nm": 85}, "permittivity_at_633_nm": {"ε1": -32, "ε2": 17}, "interband_ε2": {"0.5 eV": 63, "0.75 eV": 25, "1 eV": 20, "1.25 eV": 22, "1.5 eV": 31, "2 eV": 15, "3 eV": 2.9, "5 eV": 2.8}, "plasmonic_quality_−ε1/ε2_at_633_nm": 1.8, "colour_CIELAB": {"L*": 95, "a*": -1, "b*": 0, "C*": 1}, "sunlight_absorbed_by_an_opaque_piece_percent": 15, "daylight_through_a_10_nm_film_percent": 21, "width_of_hyperbolic_range_eV": 0.0, "absorption_of_a_small_sphere_in_water_um2_per_um3": {"400 to 700 nm": 7.2, "700 to 1350 nm": 2.4}, "mean_interband_ε2_from_800_to_2500_nm": 27}, "ground_state": {"method": "r²SCAN", "program": "dft", "energy_above_hull_meV_per_atom": 3, "magnetic_order": "none"}, "notes_on_the_results": {"notes": ["The free electrons' plasma energy is 7.91 eV (7.9 along a, 8.3 along b and 7.5 along c). The mean ε₁ first rises through zero at 7.55 eV, but with an ε₂ of 2.2 that is too damped to count as a plasmon. With such a loss a zero counts only if its width is under a fifth of its energy, and this one's width is 5.50 eV. The mean ε has no plasmon up to 21 eV.", "Up to 8 eV, the mean ε₂ of the transitions between bands has local peaks of 33 at 1.6 eV and 3.5 at 5.6 eV. It is already over 1 at 0.3 eV, the lowest energy that is looked at, so no onset is given.", "Between 0.5 and 5 eV, a small sphere of it in water absorbs with its most prominent peak at 4.10 eV, where its cross-section for each volume is 221 μm² per μm³ and ε is −3.4 + 1.9i. The sphere's plasmon needs ε₁ near −3.5 and a small ε₂.", "From 7.51 eV to 7.58 eV, ε₁ is negative for one polarisation and positive for another. But to count as hyperbolic it has to be larger in size than ε₂ in both, and no such range is 0.05 eV wide. Within that stretch it comes nearest at 7.54 eV, where ε is −0.02 + 2.2i along a, 0.03 + 2.2i along b and −0.04 + 2.2i along c."]}, "run_times": {"this_property": ["r²SCAN single point with independent-particle optics (12 atoms, 320 k-points, 160-point k-mesh for the optics, 153 bands, k·p interpolation between the k-points): 2.2 min on 4 vCPUs (AMD EPYC)."]}}